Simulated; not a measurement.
{"formula": "NaHg2IO6", "space_group": "R-3", "property": "spin–orbit splittings at the band edges", "method": {"name": "r²SCAN with spin–orbit coupling", "program": "dft", "known_error": "In our tests on 11 semiconductors with no atom heavier than tellurium, r²SCAN's split-off energies were typically 5% under the measured ones (in Carrier and Wei, arXiv:cond-mat/0403409), while its gaps are usually too narrow, and its spin splittings have had only one test against measurement (Sakano et al., arXiv:1205.3005)."}, "notes": ["The bands, and so the gap, were made self-consistent with spin–orbit coupling, with no atom moved.", "The crystal has an inversion, which with time reversal keeps every level twofold, so no band's spins are split."], "values": {"r²SCAN_gap_without_the_coupling_eV": 1.07, "r²SCAN_gap_with_the_coupling_eV": 0.98, "valence_top_at": "Γ", "conduction_bottom_at": "Γ", "valence_spin_splitting_meV": 0, "valence_spin_splitting_coefficient_α_eV_Å": 0, "conduction_spin_splitting_meV": 0, "conduction_spin_splitting_coefficient_α_eV_Å": 0}, "structure": {"cell": {"a": 5.659, "c": 14.117}, "sites": [["Na", "3a", 0, 0, 0], ["Hg", "6c", 0, 0, 0.2504], ["I", "3b", 0, 0, 0.5], ["O", "18f", 0.033, 0.2871, 0.5778]], "relaxed_in": "r²SCAN", "starting_structure": "a calculated one from the Alexandria database"}, "ground_state": {"method": "r²SCAN", "program": "dft", "energy_above_hull_meV_per_atom": 0, "magnetic_order": "none"}, "notes_on_the_results": {"notes": ["Without the coupling, neither edge is a threefold level that lies clear of the other bands, so no split-off energy is given.", "The remaining notes are on the crystal's structure and ground state.", "At its size, the gap in r²SCAN is typically 20 to 40% too narrow, by our tests, and can be under half the real one."]}, "run_times": {"this_property": ["r²SCAN+SOC single point with band energies (10 atoms, 4×4×4 k-mesh, with a search for the band edges over many further k-points): 14 s on 16 vCPUs (Intel Xeon)."]}}